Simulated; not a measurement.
{"formula": "Al5Si", "space_group": "Cmmm", "property": "optical response and colour of a metal", "method": {"name": "r²SCAN", "program": "dft", "known_error": "In our tests on 21 metals, its reflectance near 633 nm missed the measured one by 4 percentage points in the median, but by 19 to 28 in copper, TiN and AuAl₂, and in an earlier test by 38 in VN."}, "notes": ["The spectrum is that of independent particles, without local fields or spin–orbit coupling. The free electrons' damping isn't calculated, but taken as 0.1 eV. The transitions between bands are smeared by 0.1 eV, and their lifetimes, which would smooth peaks and dips, are left out.", "A reflectance is a flat surface's at normal incidence, and the colour is that of its mirror reflection in daylight. They and ε are means over polarisations. The film is free-standing and has that mean ε, and the sunlight is AM1.5G. The sphere is far smaller than the wavelength, and a value for a range is a mean over photon energy. The dip is the lowest clear local minimum from 390 to 750 nm, and its place is only rough.", "The lowest plasmon is taken as the first energy at which ε₁ rises through zero with an ε₂ under 2, or under 5 if that zero is sharp."], "structure": {"cell": {"a": 3.966, "b": 11.783, "c": 3.981}, "sites": [["Al", "2a", 0, 0, 0], ["Al", "4i", 0, 0.3343, 0], ["Al", "4j", 0, 0.1661, 0.5], ["Si", "2c", 0.5, 0, 0.5]], "relaxed_in": "r²SCAN", "starting_structure": "a calculated one from the Alexandria database"}, "values": {"unscreened_plasma_energy_of_free_electrons_eV": 11.1, "least_unscreened_plasma_energy_over_polarisations_eV": 10.81, "polarisation_of_plasmon_and_onset": "none, as they are those of the mean ε", "lowest_plasmon_eV": null, "interband_onset_eV": null, "reflectance_percent": {"450 nm": 90, "550 nm": 88, "633 nm": 85, "650 nm": 83}, "permittivity_at_633_nm": {"ε1": -51, "ε2": 43}, "dip_in_reflectance": {"wavelength_nm": 670, "reflectance_percent": 82}, "interband_ε2": {"0.5 eV": 193, "0.75 eV": 119, "1 eV": 57, "1.25 eV": 36, "1.5 eV": 29, "2 eV": 38, "3 eV": 8.9, "5 eV": 1.7}, "plasmonic_quality_−ε1/ε2_at_633_nm": 1.2, "colour_CIELAB": {"L*": 95, "a*": -1, "b*": -1, "C*": 2}, "sunlight_absorbed_by_an_opaque_piece_percent": 10, "daylight_through_a_10_nm_film_percent": 6, "width_of_hyperbolic_range_eV": 0.0, "absorption_of_a_small_sphere_in_water_um2_per_um3": {"400 to 700 nm": 2.9, "700 to 1350 nm": 0.82}, "mean_interband_ε2_from_800_to_2500_nm": 77}, "ground_state": {"method": "r²SCAN", "program": "dft", "energy_above_hull_meV_per_atom": 96, "magnetic_order": "none"}, "notes_on_the_results": {"notes": ["The free electrons' plasma energy is 11.10 eV (11.3 along a, 10.8 along b and 11.2 along c). The mean ε₁ doesn't rise through zero between 0.1 and 16 eV, so it has no plasmon there.", "Up to 8 eV, the mean ε₂ of the transitions between bands has a local peak of 44 at 1.9 eV. It is already over 1 at 0.3 eV, the lowest energy that is looked at, so no onset is given.", "Between 0.5 and 5 eV, a small sphere of it in water absorbs with its most prominent peak at 1.84 eV, where its cross-section for each volume is 2.6 μm² per μm³ and ε is −37 + 46i for the polarisation that absorbs most. By 5 eV that cross-section has risen further, to 20. The sphere's plasmon needs ε₁ near −3.5 and a small ε₂."]}, "run_times": {"this_property": ["r²SCAN single point with independent-particle optics (6 atoms, 648 k-points, 29 empty bands): 2.6 min on 4 vCPUs (AMD EPYC)."]}}